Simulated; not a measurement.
{"formula": "CaLaPd2Pt6B2", "space_group": "P6/mmm", "property": "relaxed structure and formation energy", "method": {"name": "r²SCAN", "program": "our DFT code", "known_error": "On alloys and other crystals with few anions or none in our tests, it missed measured formation enthalpies by 0.05 eV per atom and volumes by 1.5% on average. Its competing phases and elements may have used any of our builds. Put on one zero, their energies agreed within 0.13 meV per atom in nine of ten, but about one magnetic run in fifty ended in another state."}, "notes": ["A learned potential took the relaxation's first steps, and DFT finished it. No distortion of lower symmetry was looked for, except any that an order of spins or orbitals brings, so the crystal may be unstable against one.", "The values with spin–orbit coupling rest on a further run, with no atom moved. All the others leave it out. In our tests on six compounds, our DFT code and VASP differed by 0.01 eV per atom on average in the coupling's effect on the formation energy.", "The hull is built from a list of measured and predicted phases of these elements, in the same method. Most of those were relaxed by a learned potential and then loosely by DFT, which in a few left the potential's cell as it was.", "In our tests the cohesive energies of 22 transition metals missed by 0.4 eV per atom on average, and a compound carries its elements' errors in proportion.", "The states at the Fermi level are averaged over about 0.1 eV.", "Our list of phases has no other structure of this formula, so none was compared."], "structure": {"cell": {"a": 5.487, "c": 7.627}, "sites": [["Ca", "1a", 0, 0, 0], ["La", "1b", 0, 0, 0.5], ["Pd", "2c", "1/3", "2/3", 0], ["Pt", "6i", 0.5, 0, 0.2997], ["B", "2d", "1/3", "2/3", 0.5]], "relaxed_in": "r²SCAN", "before_relaxation": {"source": "a calculated one from the Open Quantum Materials Database", "space_group": "P6/mmm", "cell": {"a": 5.517, "c": 7.691}, "sites": [["Ca", "1a", 0, 0, 0], ["La", "1b", 0, 0, 0.5], ["Pd", "2c", "1/3", "2/3", 0], ["Pt", "6i", 0.5, 0, 0.3007], ["B", "2d", "1/3", "2/3", 0.5]]}}, "values": {"formation_energy_eV_per_atom": -0.77, "energy_above_hull_meV_per_atom": 33, "cohesive_energy_eV_per_atom": 5.83, "band_gap_eV": 0.0, "states_at_fermi_level_per_eV_per_atom": 0.32, "unenhanced_sommerfeld_coefficient_mJ_per_K2_per_mol_of_atoms": 0.74, "density_g_per_cm3": 13.22, "volume_Å3_per_atom": 16.57, "magnetic_order": "none", "formation_energy_with_spin_orbit_eV_per_atom": -0.747, "band_gap_with_spin_orbit_eV": 0.0, "states_at_fermi_level_with_spin_orbit_per_eV_per_atom": 0.34, "dimensions_of_bonding": 3, "is_polar": false, "nearest_neighbours_Å": {"Pt–B": 2.2, "Pd–Pt": 2.78, "La–Pt": 3.14, "Ca–Pd": 3.17}, "neighbours": {"Ca": "6 Pd at 3.17 Å, 12 Pt at 3.57 Å and 2 La at 3.81 Å", "La": "12 Pt at 3.14 Å, 6 B at 3.17 Å and 2 Ca at 3.81 Å", "Pd": "6 Pt at 2.78 Å, 3 Ca at 3.17 Å and 3 Pd at 3.17 Å", "Pt": "2 B at 2.20 Å (92° apart), 5 Pt (4 at 2.74 and 1 at 3.06 Å), 2 Pd at 2.78 Å, 2 La at 3.14 Å and 2 Ca at 3.57 Å", "B": "6 Pt at 2.20 Å and 3 La at 3.17 Å [BPt₆La₃ tricapped trigonal prism]"}, "lowest_mixture_of_other_formulas": [{"formula": "CaLaPt8B2", "space_group": "P6/mmm", "share_of_atoms": 0.6, "formation_energy_eV_per_atom": -0.851, "structure_is_from": "OQMD"}, {"formula": "LaPdPt3B", "space_group": "P6/mmm", "share_of_atoms": 0.2, "formation_energy_eV_per_atom": -0.872, "structure_is_from": "OQMD"}, {"formula": "Ca2Pd6B", "space_group": "Fm-3m", "share_of_atoms": 0.15, "formation_energy_eV_per_atom": -0.699, "structure_is_from": "Alexandria"}, {"formula": "Pd2B", "space_group": "Pnnm", "share_of_atoms": 0.05, "formation_energy_eV_per_atom": -0.277, "structure_is_from": "the Materials Project"}], "energy_above_that_mixture_meV_per_atom": 33}, "notes_on_the_results": {"notes": ["The formation energy is relative to fcc Ca, double hcp La, fcc Pd (ferromagnetic in r²SCAN, unlike the real metal; the moments lower that metal by about 10 meV per Pd atom), fcc Pt and α-rhombohedral B.", "No lower state came from starting with parallel or opposed spins."]}, "run_times": {"relaxation_and_ground_state": ["The learned potential PET-MAD, first guess at the structure, which DFT may not use (12 atoms): 12 s on 4 vCPUs (AMD EPYC).", "Our DFT code, r²SCAN single point, 10 runs (12 atoms): from 12 s (48 k-points, spin-polarised) to 40 s (245 k-points, spin-polarised, light settings) on 4 vCPUs (Intel Xeon), summing to 3.2 min.", "Our DFT code, r²SCAN single point, 4 runs (24 atoms, spin-polarised, light settings): from 21 s (147 k-points) to 32 s (120 k-points) on 16 vCPUs (Intel Xeon), summing to 99 s.", "Our DFT code, r²SCAN relaxation, 2 runs (12 atoms): 6 s (245 k-points, 5 steps) and 9 s (567 k-points, 4 steps) on 16 vCPUs.", "Our DFT code, r²SCAN single point with band energies (12 atoms, 245 k-points, bands at 109 k-points): 14 s on 16 vCPUs (Intel Xeon).", "Our DFT code, r²SCAN single point with density of states (12 atoms, 108 k-points, 864-point k-mesh for the density of states): 25 s on 4 vCPUs (Intel Xeon).", "Our DFT code, r²SCAN+SOC single point with density of states (12 atoms, 108 k-points, 864-point k-mesh for the density of states): 31 s on 16 vCPUs (Intel Xeon).", "Together these used 58 vCPU-minutes."]}}